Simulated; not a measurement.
{"formula": "MnGa2Se3S", "space_group": "P1", "property": "surface energy and band edges", "of": {"face": "(0 1 0)", "terminations": ["S, with Ga at 0.51 Å beneath it as cut", "Se, with Mn at 0.60 Å beneath it as cut"]}, "method": {"name": "r²SCAN on a slab", "program": "dft"}, "notes": ["The cut breaks 2.9 Ga–Se (2.41 Å) and 2.9 Mn–S (2.42 Å) bonds per nm², for the two new faces together.", "The slab's two sides differ, so its energy and stress are their means, and any pair of numbers is in the order of the terminations.", "The slab is bare and stoichiometric. A learned potential (PET-OMat) chose its cut.", "The remaining notes are on the crystal's structure and ground state.", "r²SCAN can choose the wrong magnetic order, or give one to a crystal that really has none."], "caution": "Some of these results are doubtful; see the notes after them.", "values": {"mean_surface_energy_J_per_m2": null, "ionisation_energy_eV": null, "electron_affinity_eV": null}, "structure": {"cell": {"a": 5.617, "b": 5.674, "c": 6.647, "alpha": 115.18, "beta": 114.21, "gamma": 90.54}, "sites": [["Mn", "1a", 0, 0, 0], ["Ga", "1a", 0.2412, 0.7315, 0.4869], ["Ga", "1a", 0.4842, 0.4854, 0.9931], ["Se", "1a", 0.104, 0.5861, 0.7231], ["Se", "1a", 0.6048, 0.1196, 0.7238], ["Se", "1a", 0.8573, 0.8676, 0.2614], ["S", "1a", 0.372, 0.3828, 0.2475]], "relaxed_in": "r²SCAN", "starting_structure": "a calculated one from the Open Quantum Materials Database", "slab": {"atoms": 56, "thickness_A": 20.0, "surface_cell": {"a": 5.62, "b": 12.13, "gamma": 90.8}}}, "ground_state": {"method": "r²SCAN", "program": "dft", "energy_above_hull_meV_per_atom": 4, "magnetic_order": "antiferromagnetic"}, "notes_on_the_results": {"notes": ["As cut, the slab has an electric field inside, from a polar cut or from charge that passes between its sides, and it wasn't relaxed. Another termination of this face needn't have one. Such a field tilts a slab's levels, and makes its energy depend on its thickness. So its figures are unreliable, and none is given as a value.", "The remaining notes are on the crystal's structure and ground state.", "Without a U, the gap in r²SCAN of a compound with moments on an open d shell can be several times too narrow."], "on_the_method": {"known_error": "None applies, since it gives no value."}}, "run_times": {"this_property": ["The learned potential PET-OMat, first guess at the structure, which DFT may not use (14 atoms): 7 s on 4 vCPUs (AMD EPYC).", "The learned potential PET-OMat, screening and relaxations of candidate slabs, 6 runs (at most 96 atoms): from 64 s (1 face) to 3.3 min (13 faces) on 16 vCPUs, summing to 11 min.", "r²SCAN single point, 33 runs (spin-polarised): from 9 s (14 atoms, 40 k-points) to 13 min (70 atoms, 54 k-points, cell with vacuum) on 16 vCPUs, summing to 1.8 h.", "r²SCAN single point (14 atoms, 30 k-points, spin-polarised): 33 s on 4 vCPUs (Intel Xeon).", "r²SCAN relaxation in a fixed cell, 2 runs (4 k-points, spin-polarised, cell with vacuum): 4.1 min (56 atoms, 12 steps) and 4.1 min (84 atoms, 7 steps) on 16 vCPUs (AMD EPYC).", "r²SCAN single point with band energies (84 atoms, 9 k-points, bands at 14 k-points, spin-polarised, cell with vacuum): 6.0 min on 16 vCPUs (AMD EPYC).", "r²SCAN single point with band energies (14 atoms, 24 k-points, bands at 1 k-point, spin-polarised): 34 s on 4 vCPUs (AMD EPYC).", "HSE06 single point with band energies (14 atoms, 24 k-points, bands at 5 k-points, spin-polarised): 55 s on 16 vCPUs (AMD EPYC).", "HSE06 single point (56 atoms, 4 k-points, spin-polarised, cell with vacuum): 11 min on 16 vCPUs (AMD EPYC).", "Together these used 39 vCPU-hours.", "These runs were for 9 cuts of its faces together."]}}